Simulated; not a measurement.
{"material": "amorphous C₅₆H₂₁Si₁₈N₅ at 2.207 g/cm³", "family": "covalent amorphous films", "design": {"base": "C", "second": "N", "second_percent": 5, "third": "Si", "third_percent": 18, "fourth": "H", "fourth_percent": 21, "packing": 82}, "nominal_atomic_percent": {"C": 56.0, "H": 21.0, "N": 5.0, "Si": 18.0}, "method": "One cell of this glass, which learned potentials quenched from the melt and DFT then relaxed. One cell's values scatter about the glass's. Springs hindered gas molecules from forming while it was hot, and where there is Si they also hinder any O from bonding to C or H. The density is an input. So fast a quench leaves far more dangling bonds than a real film has, and the composition may really crystallise or unmix. VASP then calculated the cells in r²SCAN+rVV10 at one k-point, without spin. A cell counts as relaxed if no force is over 0.15 eV/Å. A learned potential proposes how the ions follow a strain or a field, and directions in which it slides are pinned. That can leave one cell's modulus a fifth too high. The moduli are Voigt's averages, an upper bound. Neighbours are counted within 0.4 Å of the sum of their covalent radii but not across four-membered rings, and their means are over the atoms other than hydrogen. The mean bond length averages each kind of bond's median, and leaves out bonds to hydrogen. The formation energy is from the elements' crystals and molecules, whose runs had their own cutoff and k-meshes, with no correction. The electrons' responses are plain r²SCAN's. The spectrum is of independent electrons on a finer mesh, with the empty bands raised by HSE06's shift. The index is at 633 nm, from ε∞ in a finite field, with that spectrum's dispersion. A defect's absorption can pull a cell's index below √ε∞.", "check_against_measurements": {"summary": "Against measurements on deposited films, at their measured densities, this method's mean error, and its root-mean-square error in a change, were: Young's modulus 15% high and 31% (9 cases, and 4 with no value); index 31% high and 76% (10 cases, and 7 with no value); dielectric constant κ 4% low and 23% (13 cases, and 1 with no value). Over amorphous materials of all sorts, they were 1% high and 2% for 50 bond lengths, and 1% high and 13% for 53 coordination numbers. The index did no better than predicting no change. No formation energy or thermal conductivity was compared.", "properties": {"Young's modulus": {"bar": "missed, with an error in a change of 31%, against a bar of 22% and 143% for predicting no change", "least_change_taken_as_resolved": "37%"}, "dielectric constant κ": {"bar": "missed, with an error in a change of 23%, against a bar of 15% and 40% for predicting no change", "least_change_taken_as_resolved": "27%"}, "mean bond length": {"bar": "missed, with an error in a change of 2.7% among films, against a bar of 2% and 22% for predicting no change", "least_change_taken_as_resolved": "4%"}, "mean coordination number": {"bar": "missed, with an error in a change of 13% (15% among films), against a bar of 10% and 69% for predicting no change", "least_change_taken_as_resolved": "17%"}}, "failed": {"refractive index": "an error in a change of 76%, against a bar of 3.5% and 18% for predicting no change"}}, "doubts": ["Its gap in r²SCAN is under 0.25 eV on the spectrum's finer mesh, and defect levels often inflate such a cell's ε∞, which here is 7.4."], "atoms_in_the_cell": {"C": 65, "H": 24, "N": 6, "Si": 21}, "density_g_per_cm3": 2.207, "youngs_modulus_gpa": 168.877, "mean_coordination": 3.5, "mean_bond_length_angstrom": 1.679, "formation_energy_ev_per_atom": 0.165, "pressure_gpa": -0.3, "bulk_modulus_gpa": 107.133, "shear_modulus_gpa": 68.245, "electronic_dielectric_constant": 7.369, "hse06_gap_between_levels_at_gamma_ev": 0.655, "failures": [], "structure_from_the_learned_potential": {"cubic_cell_side_angstrom": 10.362, "positions_angstrom": {"C": [[6.835, 10.257, 1.148], [10.278, 1.205, 1.018], [5.838, 8.923, 3.027], [9.022, 3.31, 8.617], [5.762, 8.66, 8.7], [5.706, 7.598, 5.815], [6.222, 1.306, 7.901], [2.54, 1.078, 7.887], [1.636, 7.061, 3.009], [1.2, 0.782, 1.435], [9.365, 9.571, 2.091], [0.472, 7.155, 5.661], [4.509, 2.481, 2.076], [8.34, 5.64, 5.105], [7.567, 6.883, 0.659], [1.426, 9.773, 1.876], [4.176, 2.338, 9.32], [6.24, 5.042, 7.346], [9.971, 2.466, 0.345], [1.211, 3.982, 1.552], [5.527, 3.147, 0.971], [0.271, 8.994, 2.328], [6.506, 1.822, 9.215], [6.464, 0.205, 5.769], [0.292, 3.51, 5.024], [0.232, 7.897, 8.618], [2.185, 3.08, 1.906], [4.871, 10.104, 3.124], [4.159, 7.032, 2.913], [7.924, 0.574, 0.642], [3.451, 3.476, 2.646], [9.198, 0.309, 1.215], [10.31, 5.11, 7.551], [2.926, 8.869, 7.321], [8.936, 2.431, 9.745], [6.992, 9.432, 2.247], [9.768, 4.528, 8.793], [0.242, 3.714, 0.553], [8.488, 1.427, 6.977], [3.591, 1.263, 1.761], [3.89, 1.548, 8.194], [7.148, 0.88, 6.932], [2.29, 1.693, 1.541], [3.034, 8.614, 4.543], [2.88, 8.038, 3.038], [8.238, 9.106, 2.79], [10.348, 4.851, 10.033], [0.541, 2.339, 5.93], [5.389, 4.778, 1.044], [0.356, 7.763, 2.984], [2.721, 9.33, 2.179], [4.927, 1.05, 7.424], [0.642, 6.081, 0.032], [4.992, 7.706, 9.622], [8.256, 8.466, 4.07], [0.633, 10.038, 6.27], [2.429, 9.912, 8.323], [3.781, 10.286, 2.155], [4.994, 0.135, 6.232], [1.572, 4.901, 7.689], [8.693, 2.909, 7.315], [5.458, 7.539, 2.652], [0.688, 7.374, 9.809], [5.446, 2.472, 9.914], [7.873, 1.429, 9.796]], "H": [[6.854, 4.706, 8.18], [1.813, 1.64, 8.494], [1.97, 5.78, 8.207], [3.331, 2.786, 9.83], [10.287, 3.192, 4.044], [6.522, 2.898, 1.347], [5.334, 5.15, 0.021], [3.914, 7.852, 9.522], [5.182, 6.665, 9.383], [5.974, 4.17, 6.748], [5.543, 0.59, 3.057], [0.364, 2.613, 6.976], [5.236, 7.875, 0.309], [8.682, 4.05, 2.837], [6.587, 3.788, 3.94], [5.683, 9.655, 9.144], [1.7, 4.085, 8.402], [5.296, 5.415, 7.748], [6.609, 0.916, 4.93], [2.852, 9.811, 9.327], [5.203, 2.225, 2.871], [1.24, 8.073, 0.075], [5.85, 0.082, 0.743], [9.219, 0.853, 4.303]], "N": [[2.76, 1.251, 4.634], [3.809, 3.393, 5.911], [3.115, 6.065, 5.512], [7.876, 7.486, 10.073], [1.546, 4.284, 4.798], [8.199, 7.325, 7.304]], "Si": [[4.184, 7.183, 4.902], [0.568, 9.638, 8.141], [1.673, 5.789, 1.509], [9.494, 7.272, 4.387], [3.081, 2.991, 4.464], [7.647, 4.789, 3.61], [9.344, 4.313, 6.121], [2.709, 4.573, 6.249], [7.64, 8.418, 8.532], [9.933, 6.897, 7.286], [4.764, 8.771, 7.11], [1.731, 8.595, 5.9], [6.545, 6.07, 1.992], [1.862, 1.131, 6.131], [7.069, 6.375, 6.351], [1.602, 6.076, 4.656], [3.858, 10.284, 4.698], [8.782, 0.204, 8.499], [6.686, 8.832, 4.819], [9.738, 0.889, 5.683], [3.841, 5.283, 2.018]]}}, "structure_relaxed_by_dft": {"cubic_cell_side_angstrom": 10.362, "positions_angstrom": {"C": [[6.837, 10.244, 1.117], [10.272, 1.214, 0.993], [5.86, 8.929, 3.028], [8.956, 3.358, 8.615], [5.663, 8.532, 8.739], [5.751, 7.596, 5.83], [6.281, 1.274, 7.96], [2.548, 1.169, 7.876], [1.68, 7.066, 2.996], [1.216, 0.788, 1.448], [9.388, 9.549, 2.048], [0.48, 7.175, 5.652], [4.528, 2.489, 2.093], [8.363, 5.609, 5.134], [7.618, 6.79, 0.784], [1.447, 9.776, 1.871], [4.208, 2.362, 9.298], [6.203, 5.011, 7.363], [9.953, 2.483, 0.329], [1.228, 3.995, 1.539], [5.547, 3.137, 0.983], [0.296, 8.985, 2.302], [6.52, 1.803, 9.241], [6.615, 0.135, 5.814], [0.352, 3.581, 4.942], [0.229, 7.939, 8.604], [2.197, 3.108, 1.877], [4.909, 10.11, 3.12], [4.157, 7.056, 2.814], [7.935, 0.55, 0.602], [3.461, 3.497, 2.637], [9.219, 0.285, 1.161], [0.036, 5.11, 7.556], [2.87, 9.054, 7.227], [8.904, 2.454, 9.72], [7.007, 9.423, 2.219], [9.786, 4.499, 8.773], [0.218, 3.731, 0.548], [8.357, 1.747, 6.651], [3.606, 1.275, 1.781], [3.945, 1.585, 8.152], [7.38, 0.717, 7.097], [2.3, 1.697, 1.553], [3.062, 8.613, 4.522], [2.913, 8.041, 3.025], [8.259, 9.084, 2.743], [10.348, 4.848, 10.034], [0.585, 2.377, 5.794], [5.424, 4.765, 1.052], [0.383, 7.76, 2.982], [2.758, 9.332, 2.167], [5.02, 1.08, 7.41], [0.622, 6.113, 0.028], [4.812, 7.603, 9.62], [8.252, 8.373, 3.986], [0.531, 10.11, 6.215], [2.327, 10.049, 8.318], [3.809, 10.295, 2.169], [5.138, 0.093, 6.247], [1.628, 4.897, 7.709], [8.671, 2.976, 7.214], [5.457, 7.538, 2.688], [0.685, 7.403, 9.8], [5.459, 2.48, 9.926], [7.885, 1.414, 9.775]], "H": [[6.794, 4.705, 8.231], [1.87, 1.818, 8.463], [2.051, 5.754, 8.253], [3.346, 2.807, 9.793], [10.337, 3.307, 3.95], [6.546, 2.879, 1.354], [5.432, 5.151, 0.03], [3.77, 7.942, 9.654], [4.793, 6.578, 9.248], [5.937, 4.115, 6.794], [5.581, 0.6, 3.068], [0.404, 2.617, 6.855], [5.18, 7.593, 0.288], [8.26, 3.629, 3.099], [6.215, 4.032, 4.277], [5.64, 9.521, 9.22], [1.749, 4.043, 8.387], [5.252, 5.423, 7.722], [6.768, 0.931, 5.061], [2.707, 9.878, 9.334], [5.212, 2.253, 2.912], [1.228, 8.106, 0.08], [5.848, 0.079, 0.719], [9.35, 0.895, 4.063]], "N": [[2.827, 1.252, 4.626], [3.862, 3.41, 5.889], [3.168, 6.078, 5.511], [7.835, 7.337, 10.138], [1.608, 4.34, 4.767], [8.195, 7.241, 7.358]], "Si": [[4.214, 7.237, 4.989], [0.469, 9.695, 8.087], [1.655, 5.817, 1.494], [9.516, 7.229, 4.363], [3.12, 2.995, 4.455], [7.48, 4.684, 3.809], [9.449, 4.355, 6.102], [2.754, 4.578, 6.246], [7.554, 8.249, 8.618], [9.964, 6.891, 7.301], [4.722, 8.825, 7.124], [1.691, 8.681, 5.853], [6.564, 5.99, 2.108], [1.873, 1.129, 6.105], [7.076, 6.327, 6.375], [1.649, 6.126, 4.662], [3.921, 10.283, 4.744], [8.538, 10.341, 8.496], [6.744, 8.824, 4.839], [9.711, 1.03, 5.498], [3.834, 5.302, 1.959]]}}, "run_times": ["melt and quenches on learned NEPs in LAMMPS, and an anneal on PET-MAD-S 1.6, 6 runs (114 to 116 atoms): 2,973 to 5,515 s each on 4 vCPUs (AMD EPYC, Intel Xeon).", "r²SCAN+rVV10 relaxation in VASP, 6 runs (114 to 116 atoms): 362 to 1,142 s each on 16 vCPUs (AMD EPYC, Intel Xeon).", "r²SCAN response to a field in VASP, 2 runs (116 atoms): 1,622 to 1,940 s each on 16 vCPUs (AMD EPYC, Intel Xeon).", "r²SCAN+rVV10 force constants in VASP, 2 runs (116 atoms): 712 to 819 s each on 16 vCPUs (AMD EPYC, Intel Xeon).", "r²SCAN+rVV10 elastic constants in VASP, 6 runs (114 to 116 atoms): 578 to 1,196 s each on 16 vCPUs (AMD EPYC, Intel Xeon).", "HSE06 levels in VASP, 4 runs (116 atoms): 74 to 97 s each on 16 vCPUs (AMD EPYC, Intel Xeon).", "r²SCAN optical spectrum in VASP, 4 runs (116 atoms): 315 to 481 s each on 16 vCPUs (AMD EPYC, Intel Xeon).", "r²SCAN response to a field in VASP, with no result, 2 runs: 4,586 to 7,652 s each on 16 vCPUs (AMD EPYC)."]}